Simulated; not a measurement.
{"material": "amorphous Sc₀.₆Zr₀.₄O₁.₇ on GaN", "family": "amorphous insulators on GaN and silicon carbide", "design": {"channel": "GaN", "host": "Sc", "guest": "Zr", "share": 0.4, "nitrogen": 0}, "what": "one cell of amorphous Sc₀.₆Zr₀.₄O₁.₇", "formula": "Sc24Zr16O68", "method": "Quenched from the melt with the learned potential PET-MAD, which also gave the vibrations, and relaxed with its cell in r²SCAN (our DFT code). The gap with vibrations is from one snapshot, so its difference from the gap at rest is noisy. A gap is at Γ. It passes over one filled level for every 20 anions, and up to as many empty ones that are spread over fewer than ten atoms. The optical permittivity is from r²SCAN in VASP.", "check_against_measurements": {"summary": "Barriers for holes were compared with 18 photoemission values from three groups, mostly of simple oxides on GaN. A change of insulator within one group's values was 0.63 eV off, against 1.03 eV for predicting no change, but among the metal oxides alone it was hardly better than predicting no change. Barriers for electrons failed the same check (1.6 eV off, no better than no change), and oxynitrides, the interface's own dipole and the other properties are unchecked.", "properties": {"barrier for holes": {"bar": "missed, with an error in a change of 0.63 eV, where 0.5 was allowed and predicting no change gives 1.03", "least_change_taken_as_resolved": "0.65 eV"}}, "failed": {"barrier for electrons": "an error in a change of 1.63 eV, against a bar of 0.50 and 1.60 for predicting no change"}}, "known_limit": "Against 12 measured cases on GaN and SiC, ten of this method's conduction edges were within about 0.8 eV, as often high as low. MgO's was about 3 eV too low, and that of an oxide of Al and Ti 1.5 eV too high. So a change in the barrier for electrons between insulators was no better than predicting none.", "caveats": ["By our own rule, a cell is partly crystallised if its cations' strongest Bragg peak is over half a perfect crystal's. Glassy ones have 0.15 to 0.4 of it, and some lie between.", "The hybrid's gaps of these glasses can miss those of real films by about 2 eV either way. Silica's is 9.9 eV against a measured 8.9 (Afanas'ev and Stesmans, 2000), and MgO's barriers on GaN are 2.3 eV for holes and 0.1 for electrons, against a measured 1.2 and 2.8 (Supardan and colleagues, 2019)."], "quench_ps": 14.4, "partly_crystallised": false, "density_g_cm3": 4.382, "optical_permittivity_zz": 4.361, "gap_ev": {"r2scan": 4.428, "hse06": 5.6, "dielectric_dependent_pbe0": 6.162, "dielectric_dependent_pbe0_with_vibrations": 5.721}, "cations": {"Sc": {"anions_around": 5.958, "median_bond_angstrom": 2.103}, "Zr": {"anions_around": 6.438, "median_bond_angstrom": 2.137}}, "largest_force_left_ev_angstrom": 0.044, "structure_from_learned_potential": {"lattice_angstrom": [[11.119, 0.0, 0.0], [0.0, 11.119, 0.0], [0.0, 0.0, 11.119]], "sites_fractional": [["Zr", 0.7224, 0.3064, 0.2332], ["Sc", 0.0493, 0.5717, 0.4401], ["Zr", 0.9197, 0.8272, 0.4338], ["O", 0.8501, 0.6293, 0.0567], ["Sc", 0.4275, 0.7275, 0.718], ["O", 0.3911, 0.4391, 0.6161], ["Sc", 0.7857, 0.1214, 0.9831], ["Zr", 0.5729, 0.9226, 0.9692], ["O", 0.9833, 0.9205, 0.585], ["O", 0.2338, 0.9421, 0.977], ["O", 0.1996, 0.1388, 0.4571], ["Zr", 0.7829, 0.4584, 0.4776], ["O", 0.8695, 0.3901, 0.154], ["O", 0.4093, 0.3026, 0.0605], ["O", 0.3557, 0.1781, 0.869], ["O", 0.6358, 0.0784, 0.8907], ["Zr", 0.2328, 0.5239, 0.6725], ["O", 0.4108, 0.5889, 0.0483], ["Sc", 0.3219, 0.009, 0.8211], ["Zr", 0.104, 0.7358, 0.2032], ["Sc", 0.3383, 0.9435, 0.1349], ["Sc", 0.6259, 0.1984, 0.4997], ["O", 0.9188, 0.7919, 0.2317], ["O", 0.8118, 0.3645, 0.7136], ["Zr", 0.4852, 0.6894, 0.2361], ["O", 0.778, 0.823, 0.563], ["O", 0.9945, 0.4464, 0.8459], ["Sc", 0.2832, 0.7611, 0.4373], ["Sc", 0.147, 0.0796, 0.2874], ["O", 0.3281, 0.3226, 0.309], ["O", 0.8911, 0.2695, 0.9619], ["O", 0.9942, 0.8626, 0.9389], ["O", 0.0931, 0.7521, 0.4094], ["O", 0.1184, 0.1962, 0.866], ["O", 0.3447, 0.066, 0.2815], ["Zr", 0.4364, 0.3968, 0.4414], ["O", 0.6862, 0.4537, 0.9176], ["Sc", 0.9669, 0.2664, 0.7872], ["O", 0.1528, 0.1594, 0.1035], ["Sc", 0.8643, 0.4542, 0.98], ["Zr", 0.6422, 0.4315, 0.7284], ["O", 0.7468, 0.9312, 0.0548], ["O", 0.6533, 0.7386, 0.3186], ["O", 0.7193, 0.478, 0.3142], ["O", 0.076, 0.5623, 0.2594], ["Zr", 0.0716, 0.0443, 0.95], ["Sc", 0.7034, 0.7279, 0.7039], ["O", 0.7592, 0.8794, 0.7981], ["O", 0.1498, 0.6905, 0.0311], ["O", 0.181, 0.3355, 0.6515], ["O", 0.2838, 0.4193, 0.8407], ["Sc", 0.1319, 0.0297, 0.6039], ["O", 0.4397, 0.5371, 0.3327], ["O", 0.6249, 0.6027, 0.1432], ["O", 0.5306, 0.2987, 0.7758], ["O", 0.5589, 0.2713, 0.3285], ["O", 0.4461, 0.8199, 0.3732], ["O", 0.3107, 0.092, 0.6599], ["O", 0.9459, 0.0638, 0.0767], ["O", 0.6424, 0.7477, 0.9359], ["O", 0.0725, 0.5993, 0.632], ["Sc", 0.9233, 0.5305, 0.7067], ["O", 0.6532, 0.2342, 0.0798], ["O", 0.9934, 0.9945, 0.3488], ["Sc", 0.4329, 0.2143, 0.2088], ["Sc", 0.1061, 0.2999, 0.4887], ["Sc", 0.8916, 0.13, 0.4286], ["O", 0.4374, 0.2245, 0.5346], ["O", 0.4453, 0.8783, 0.8315], ["O", 0.3214, 0.6675, 0.584], ["O", 0.8541, 0.662, 0.8101], ["O", 0.7567, 0.0954, 0.5773], ["O", 0.1936, 0.427, 0.0863], ["Sc", 0.979, 0.2425, 0.1494], ["Zr", 0.8452, 0.9871, 0.6843], ["Sc", 0.7855, 0.6331, 0.2369], ["Zr", 0.3688, 0.0569, 0.4706], ["O", 0.5502, 0.0318, 0.4571], ["O", 0.6137, 0.3873, 0.5421], ["O", 0.4729, 0.8274, 0.1078], ["O", 0.176, 0.907, 0.2134], ["O", 0.4624, 0.0552, 0.0533], ["O", 0.778, 0.2749, 0.4198], ["O", 0.7763, 0.9468, 0.3718], ["O", 0.2035, 0.4673, 0.4472], ["O", 0.8728, 0.6356, 0.4146], ["Sc", 0.8539, 0.9664, 0.2072], ["Sc", 0.2423, 0.2844, 0.985], ["Sc", 0.1543, 0.7954, 0.8837], ["Zr", 0.5739, 0.5867, 0.9745], ["O", 0.9983, 0.1671, 0.5885], ["O", 0.2815, 0.6824, 0.2583], ["O", 0.5546, 0.792, 0.6102], ["O", 0.0325, 0.2324, 0.3241], ["O", 0.9587, 0.4255, 0.5131], ["O", 0.2629, 0.6616, 0.8115], ["Sc", 0.5222, 0.2136, 0.9471], ["Sc", 0.2572, 0.551, 0.9702], ["O", 0.5499, 0.5985, 0.7743], ["O", 0.7474, 0.5674, 0.6238], ["Sc", 0.247, 0.4879, 0.2573], ["Zr", 0.8355, 0.7757, 0.9506], ["Zr", 0.3512, 0.2733, 0.7062], ["Zr", 0.6203, 0.8609, 0.4503], ["O", 0.8248, 0.1542, 0.2332], ["O", 0.2599, 0.9195, 0.5156], ["O", 0.1516, 0.9512, 0.7731], ["O", 0.9094, 0.0824, 0.8284]]}, "structure_after_r2scan": {"lattice_angstrom": [[11.23, 0.041, 0.027], [0.041, 11.171, -0.113], [0.027, -0.113, 10.956]], "sites_fractional": [["Zr", 0.7176, 0.3093, 0.2306], ["Sc", 0.0455, 0.5778, 0.442], ["Zr", 0.9165, 0.8316, 0.4347], ["O", 0.8532, 0.6289, 0.06], ["Sc", 0.4292, 0.7213, 0.7162], ["O", 0.3977, 0.4435, 0.616], ["Sc", 0.7834, 0.1237, 0.997], ["Zr", 0.5793, 0.9189, 0.962], ["O", 0.9722, 0.9419, 0.5824], ["O", 0.2338, 0.9407, 0.9744], ["O", 0.1967, 0.1384, 0.4539], ["Zr", 0.7872, 0.4499, 0.4816], ["O", 0.8691, 0.3932, 0.1618], ["O", 0.4042, 0.2985, 0.0612], ["O", 0.354, 0.1782, 0.8669], ["O", 0.6421, 0.0789, 0.8914], ["Zr", 0.2342, 0.5248, 0.6642], ["O", 0.4138, 0.5891, 0.0495], ["Sc", 0.3249, 0.0074, 0.8205], ["Zr", 0.102, 0.7368, 0.2025], ["Sc", 0.3417, 0.9395, 0.1312], ["Sc", 0.6254, 0.1932, 0.4976], ["O", 0.9192, 0.7941, 0.2318], ["O", 0.8136, 0.3616, 0.7049], ["Zr", 0.4846, 0.6874, 0.2343], ["O", 0.7775, 0.825, 0.5696], ["O", 0.9903, 0.442, 0.8475], ["Sc", 0.2803, 0.764, 0.4351], ["Sc", 0.1435, 0.0768, 0.2828], ["O", 0.3257, 0.3262, 0.3168], ["O", 0.892, 0.2666, 0.9663], ["O", 0.994, 0.8606, 0.9321], ["O", 0.0892, 0.757, 0.4125], ["O", 0.1164, 0.1942, 0.8602], ["O", 0.3434, 0.0661, 0.2778], ["Zr", 0.4464, 0.3985, 0.4418], ["O", 0.6956, 0.456, 0.9147], ["Sc", 0.9633, 0.262, 0.7855], ["O", 0.1513, 0.1638, 0.1024], ["Sc", 0.8664, 0.4524, 0.9859], ["Zr", 0.6451, 0.4278, 0.7297], ["O", 0.7487, 0.932, 0.0564], ["O", 0.6528, 0.7383, 0.316], ["O", 0.7149, 0.4771, 0.3229], ["O", 0.0786, 0.5659, 0.2601], ["Zr", 0.0717, 0.0431, 0.9455], ["Sc", 0.7023, 0.7228, 0.7056], ["O", 0.7427, 0.8773, 0.8079], ["O", 0.1496, 0.6922, 0.0274], ["O", 0.1908, 0.3374, 0.644], ["O", 0.2827, 0.4186, 0.8394], ["Sc", 0.1313, 0.0353, 0.6068], ["O", 0.4389, 0.5371, 0.3322], ["O", 0.6262, 0.5918, 0.1464], ["O", 0.5307, 0.3002, 0.7787], ["O", 0.5576, 0.2691, 0.326], ["O", 0.4449, 0.8196, 0.3739], ["O", 0.3104, 0.0935, 0.6582], ["O", 0.9538, 0.0575, 0.0799], ["O", 0.6472, 0.7411, 0.9446], ["O", 0.0721, 0.6011, 0.6381], ["Sc", 0.9248, 0.5298, 0.7091], ["O", 0.6475, 0.2471, 0.0731], ["O", 0.9888, 0.9988, 0.348], ["Sc", 0.4252, 0.2159, 0.211], ["Sc", 0.1122, 0.3052, 0.4826], ["Sc", 0.8999, 0.1317, 0.4484], ["O", 0.4377, 0.225, 0.5325], ["O", 0.4499, 0.8767, 0.8257], ["O", 0.3206, 0.6699, 0.5801], ["O", 0.8572, 0.6683, 0.8074], ["O", 0.7561, 0.1016, 0.5869], ["O", 0.1987, 0.4322, 0.0872], ["Sc", 0.9757, 0.2415, 0.1497], ["Zr", 0.8298, 0.9835, 0.693], ["Sc", 0.7841, 0.6287, 0.2415], ["Zr", 0.3659, 0.0568, 0.4702], ["O", 0.5473, 0.0286, 0.4622], ["O", 0.6172, 0.3802, 0.5424], ["O", 0.477, 0.825, 0.1065], ["O", 0.1789, 0.9047, 0.2138], ["O", 0.4617, 0.0488, 0.0427], ["O", 0.779, 0.2656, 0.4148], ["O", 0.7733, 0.9467, 0.3747], ["O", 0.2003, 0.4782, 0.4521], ["O", 0.8719, 0.6379, 0.4165], ["Sc", 0.8528, 0.9686, 0.2095], ["Sc", 0.2393, 0.2859, 0.9831], ["Sc", 0.154, 0.7938, 0.8777], ["Zr", 0.5764, 0.5833, 0.9754], ["O", 0.0049, 0.1825, 0.5931], ["O", 0.281, 0.6829, 0.2568], ["O", 0.5569, 0.7812, 0.6068], ["O", 0.0259, 0.2296, 0.3262], ["O", 0.9628, 0.4267, 0.5108], ["O", 0.2684, 0.6607, 0.8096], ["Sc", 0.52, 0.2088, 0.9448], ["Sc", 0.2611, 0.5531, 0.9694], ["O", 0.5536, 0.5962, 0.7749], ["O", 0.7489, 0.5632, 0.6256], ["Sc", 0.2499, 0.4923, 0.2608], ["Zr", 0.8372, 0.7749, 0.9558], ["Zr", 0.3531, 0.276, 0.7058], ["Zr", 0.6182, 0.8587, 0.4509], ["O", 0.8128, 0.1553, 0.2054], ["O", 0.2556, 0.9232, 0.5132], ["O", 0.1558, 0.9482, 0.7688], ["O", 0.9101, 0.0786, 0.8284]]}, "run_times": ["r²SCAN and HSE06 on the channel's crystal in our DFT code (4 atoms): 11 s on 16 vCPUs (Intel Xeon).", "melt, quench and vibrations of the glass with PET-MAD, 6 runs (108 atoms): 1,836 to 2,384 s each on 4 vCPUs (AMD EPYC).", "r²SCAN relaxation of the glass in our DFT code, 6 runs (108 atoms): 117 to 609 s each on 16 vCPUs (AMD EPYC, Intel Xeon).", "levels of the glass in our DFT code, once with HSE06 and twice with dielectric-dependent PBE0, 6 runs (108 atoms): 247 to 283 s each on 16 vCPUs (AMD EPYC).", "melt and quench of the insulator on the channel with PET-MAD, 10 runs (285 atoms): 759 to 3,774 s each on 16 vCPUs (AMD EPYC, Intel Xeon).", "r²SCAN relaxation of the stack in our DFT code, 10 runs (375 atoms): 328 to 643 s each on 16 vCPUs (AMD EPYC, Intel Xeon)."]}